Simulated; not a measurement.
{"material": "amorphous Ni₄₅Hf₃₁P₂₄", "family": "amorphous metals", "design": {"base": "Ni", "second": "Hf", "second_percent": 31, "third": "P", "third_percent": 24, "fourth": null, "fourth_percent": 0}, "nominal_atomic_percent": {"Hf": 31.0, "Ni": 45.0, "P": 24.0}, "method": "One cell of this glass, which learned potentials quenched from the melt and DFT then relaxed. One cell's values scatter about the glass's. So fast a quench leaves more disorder than a real glass has, and the composition may really crystallise or unmix. VASP then calculated the cells in r²SCAN at one k-point, without spin. A cell counts as relaxed if no force is over 0.15 eV/Å. For the moduli, our DFT code relaxed the atoms of this cell further, to a tolerance of 0.01 eV/Å, in r²SCAN at one k-point, at VASP's volume and with spin treated as in VASP. Atoms moved by up to 0.22 Å, so the moduli are of a slightly different structure from the other values'. Our DFT code then relaxed the atoms again under each of six strains, at ±1%. A cell gives no moduli if an atom then moves by over 0.15 Å. One k-point is coarse for a metal, so a finer mesh could move the moduli either way. The moduli are Voigt's averages, an upper bound. Neighbours are counted within the mean of their solid-angle shells (but within 0.4 Å of the sum of their covalent radii for a pair of B or P with B, Si, P or Ge), and their means are over the atoms. The mean bond length averages each kind of bond's median. The formation energy is from the elements' crystals and molecules, whose runs had their own cutoff and k-meshes, with no correction.", "check_against_measurements": {"summary": "Against measurements on amorphous metals, this method's mean error, and its root-mean-square error in a change, were: density 3% high and 9% (31 cases); Young's modulus 9% low and 17% (58 cases, and 2 with no value). Over amorphous materials of all sorts, they were 1% high and 2% for 50 bond lengths, and 1% high and 13% for 53 coordination numbers. No formation energy or thermal conductivity was compared. Magnetisations were compared almost only for alloys rich in Fe, Co and Ni. The spins start parallel, so a dilute alloy can keep a moment here and really be no ferromagnet, as Co₄₅Y₅₅ did, with 0.12 T. Moduli for which DFT relaxed the atoms under strain, as here, weren't compared with measurements. In those that were, a learned potential proposed how the atoms shift, which relaxes them less fully, and so gives stiffer values. So this record's method is probably further below measured moduli, on average, than that comparison shows.", "properties": {"density": {"bar": "missed, with an error in a change of 9%, against a bar of 5.5% and 80% for predicting no change", "least_change_taken_as_resolved": "10%"}, "Young's modulus": {"bar": "unchecked", "least_change_taken_as_resolved": "22%"}}}, "atoms_in_the_cell": {"Hf": 31, "Ni": 45, "P": 24}, "density_g_per_cm3": 10.478, "youngs_modulus_gpa": 135.467, "mean_coordination": 11.12, "mean_bond_length_angstrom": 2.672, "formation_energy_ev_per_atom": -0.733, "bulk_modulus_gpa": 169.099, "shear_modulus_gpa": 49.568, "failures": [], "structure_from_the_learned_potential": {"cubic_cell_side_angstrom": 11.216, "positions_angstrom": {"Hf": [[6.93, 2.079, 4.39], [11.038, 7.18, 8.778], [9.214, 7.001, 1.749], [8.163, 5.621, 4.608], [7.769, 3.733, 10.745], [0.676, 2.002, 3.858], [2.453, 10.744, 6.088], [1.92, 6.207, 3.445], [1.324, 5.198, 0.28], [9.18, 10.502, 9.098], [4.418, 3.74, 9.271], [2.697, 1.007, 1.506], [9.031, 8.909, 4.129], [5.479, 8.073, 0.373], [9.385, 2.105, 1.87], [4.913, 6.567, 5.103], [6.218, 0.989, 9.116], [5.796, 0.005, 1.426], [9.305, 10.121, 1.135], [7.231, 10.404, 6.436], [4.378, 7.296, 8.311], [3.509, 3.077, 5.098], [0.96, 10.07, 10.535], [4.141, 9.13, 3.316], [0.162, 4.474, 5.776], [0.305, 7.716, 5.961], [7.787, 7.614, 9.513], [9.97, 1.085, 6.182], [5.224, 4.75, 1.165], [6.886, 5.455, 7.573], [1.58, 2.191, 9.78]], "Ni": [[7.943, 0.873, 11.197], [4.798, 9.327, 6.203], [7.975, 4.535, 2.189], [5.042, 0.702, 6.012], [0.531, 7.659, 0.495], [2.229, 11.01, 8.614], [10.471, 0.927, 10.866], [10.476, 3.368, 10.485], [9.797, 6.018, 10.715], [5.589, 2.817, 7.109], [6.62, 6.799, 2.726], [4.221, 4.862, 6.992], [8.569, 7.783, 6.661], [8.861, 3.691, 6.478], [10.651, 4.508, 3.061], [3.694, 5.878, 10.569], [6.027, 10.601, 4.16], [0.276, 9.833, 7.645], [0.029, 0.713, 8.549], [6.02, 9.482, 8.652], [2.856, 7.935, 5.723], [3.677, 9.407, 9.787], [2.874, 7.434, 1.139], [9.082, 1.854, 9.036], [7.614, 1.518, 6.891], [4.514, 2.524, 2.548], [6.801, 2.42, 1.674], [0.073, 10.234, 4.966], [10.965, 2.944, 7.886], [2.189, 5.969, 8.457], [1.76, 9.5, 1.769], [3.161, 3.311, 0.358], [0.284, 0.302, 1.746], [0.014, 8.342, 2.89], [6.677, 8.335, 4.767], [2.072, 11.08, 3.617], [7.317, 6.149, 0.419], [0.741, 2.807, 1.252], [3.749, 0.777, 10.348], [3.499, 1.698, 7.72], [2.087, 8.475, 8.058], [5.951, 4.365, 3.485], [2.139, 3.763, 7.604], [7.917, 0.158, 2.946], [9.373, 4.69, 8.707]], "P": [[2.471, 5.708, 6.017], [10.536, 6.512, 3.942], [9.53, 5.909, 6.936], [7.521, 3.158, 8.281], [5.205, 2.239, 0.115], [2.284, 7.544, 10.114], [1.721, 8.949, 4.11], [2.451, 3.687, 2.543], [7.001, 10.033, 10.578], [4.357, 6.68, 2.565], [6.462, 7.935, 7.003], [10.086, 0.055, 3.456], [9.712, 9.641, 6.545], [1.349, 2.031, 6.536], [4.33, 10.77, 7.968], [5.895, 5.837, 9.992], [6.948, 9.09, 2.578], [9.938, 4.496, 1.031], [0.482, 4.627, 9.074], [3.625, 9.905, 0.698], [9.96, 8.385, 10.689], [5.946, 4.279, 5.574], [4.225, 0.681, 3.882], [9.46, 3.162, 4.407]]}}, "structure_relaxed_by_dft": {"cubic_cell_side_angstrom": 11.222, "positions_angstrom": {"Hf": [[7.003, 1.979, 4.452], [11.063, 7.103, 8.811], [9.228, 6.978, 1.767], [8.177, 5.614, 4.621], [7.742, 3.764, 10.783], [0.673, 2.035, 3.845], [2.426, 10.83, 6.107], [1.911, 6.182, 3.431], [1.321, 5.246, 0.189], [9.206, 10.484, 9.134], [4.451, 3.761, 9.265], [2.686, 1.088, 1.52], [8.998, 8.987, 4.143], [5.468, 8.148, 0.371], [9.373, 2.146, 1.901], [4.916, 6.547, 5.039], [6.199, 0.977, 9.134], [5.77, 0.026, 1.41], [9.452, 10.125, 1.142], [7.235, 10.395, 6.454], [4.364, 7.286, 8.313], [3.582, 3.004, 5.12], [0.98, 10.021, 10.53], [4.111, 9.201, 3.327], [0.152, 4.507, 5.855], [0.302, 7.769, 5.959], [7.715, 7.655, 9.49], [10.036, 1.048, 6.275], [5.201, 4.825, 1.256], [6.879, 5.459, 7.59], [1.629, 2.198, 9.768]], "Ni": [[7.973, 0.819, 0.024], [4.785, 9.293, 6.151], [8.009, 4.558, 2.136], [5.049, 0.678, 5.994], [0.458, 7.671, 0.513], [2.229, 11.04, 8.649], [10.457, 0.894, 10.918], [10.491, 3.316, 10.471], [9.737, 6.043, 10.746], [5.651, 2.818, 7.077], [6.645, 6.829, 2.722], [4.244, 4.848, 6.948], [8.537, 7.809, 6.7], [8.855, 3.66, 6.546], [10.555, 4.457, 3.113], [3.676, 5.908, 10.535], [6.065, 10.587, 4.165], [0.277, 9.867, 7.62], [0.019, 0.684, 8.646], [5.99, 9.503, 8.71], [2.833, 7.935, 5.654], [3.637, 9.384, 9.809], [2.81, 7.461, 1.112], [9.119, 1.841, 9.035], [7.661, 1.464, 6.985], [4.521, 2.539, 2.572], [6.821, 2.417, 1.68], [0.028, 10.256, 4.907], [11.002, 2.904, 7.898], [2.18, 5.941, 8.281], [1.716, 9.538, 1.78], [3.163, 3.374, 0.342], [0.303, 0.376, 1.738], [11.222, 8.331, 2.922], [6.707, 8.284, 4.782], [2.101, 11.111, 3.621], [7.287, 6.2, 0.422], [0.736, 2.872, 1.245], [3.762, 0.761, 10.404], [3.646, 1.649, 7.837], [2.086, 8.465, 8.014], [6.122, 4.225, 3.481], [2.185, 3.681, 7.596], [7.927, 0.13, 2.82], [9.39, 4.689, 8.723]], "P": [[2.497, 5.706, 5.978], [10.567, 6.487, 3.96], [9.499, 5.934, 6.961], [7.486, 3.144, 8.36], [5.18, 2.293, 0.147], [2.228, 7.532, 10.068], [1.7, 9.012, 4.112], [2.476, 3.699, 2.549], [7.009, 10.048, 10.6], [4.323, 6.797, 2.529], [6.421, 7.951, 7.012], [10.065, 0.099, 3.434], [9.714, 9.631, 6.536], [1.371, 2.071, 6.414], [4.315, 10.707, 7.933], [5.874, 5.846, 10.021], [6.927, 9.117, 2.564], [10.011, 4.487, 1.005], [0.492, 4.594, 9.027], [3.573, 9.997, 0.678], [9.909, 8.35, 10.662], [5.977, 4.293, 5.562], [4.249, 0.676, 3.866], [9.497, 3.095, 4.511]]}}, "run_times": ["tight r²SCAN relaxation in our DFT code, 6 runs (100 atoms): 36 to 77 s each on 16 vCPUs (AMD EPYC, Intel Xeon).", "r²SCAN relaxations in our DFT code at a strain of each sign, 29 runs (100 atoms): 62 to 206 s each on 16 vCPUs (AMD EPYC, Intel Xeon)."]}